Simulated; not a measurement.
{"formula": "Nb2MoRh", "space_group": "P4/mmm", "property": "electric field gradients and quadrupole couplings", "method": {"name": "r²SCAN", "program": "dft", "known_error": "In our tests on 74 crystals, 83 quadrupole couplings of various elements lay typically 10% from the measured ones, and within 25% four times in five, though small ones can be far off."}, "notes": ["The gradients are for atoms at rest. Vzz is the tensor's principal value of largest size. A coupling is the size of eQVzz/h, for the isotope's tabulated quadrupole moment Q (Stone, IAEA, INDC(NDS)-0833, 2021)."], "caution": "Some of these results are doubtful; see the notes after them.", "values": {"sites": {"Nb": {"Vzz_1e21_V_per_m2": 1.18, "asymmetry": 0.0, "Vzz_axis": "along c", "isotope": "93Nb", "quadrupole_coupling_size_MHz": 9.15, "highest_NQR_line_MHz": 1.53}, "Mo": {"Vzz_1e21_V_per_m2": 5.13, "asymmetry": 0.0, "isotope": "95Mo", "quadrupole_coupling_size_MHz": 2.73, "highest_NQR_line_MHz": 0.818}, "Rh": {"Vzz_1e21_V_per_m2": -8.12, "asymmetry": 0.0}}}, "structure": {"cell": {"a": 3.217, "c": 6.308}, "sites": [["Nb", "2g", 0, 0, 0.2444], ["Mo", "1c", 0.5, 0.5, 0], ["Rh", "1d", 0.5, 0.5, 0.5]], "relaxed_in": "r²SCAN", "starting_structure": "a calculated one from the Alexandria database"}, "ground_state": {"method": "r²SCAN", "program": "dft", "energy_above_hull_meV_per_atom": 25, "magnetic_order": "none"}, "notes_on_the_results": {"notes": ["By Löwdin's projections, Nb's d orbitals hold 4.17 electrons, and dxy + dx²−y² − (dxz + dyz)/2 − dz² is +0.02, with z along the axis of Vzz. These counts move charge from anions to cations, so they compare only between sites with like neighbours, and to about 0.03 electron. A positive imbalance makes Vzz more positive, but uneven p orbitals, which aren't counted, often outweigh it.", "At Mo and Rh, a coarser mesh of k-points may change the gradient by up to a quarter, or by 0.04 × 10²¹ V/m² where it is small."]}, "run_times": {"this_property": ["r²SCAN single point with electric field gradients (4 atoms, 15,000 k-points): 13 s on 16 vCPUs (AMD EPYC).", "r²SCAN single point with electric field gradients (4 atoms, 5,832 k-points): 21 s on 4 vCPUs (AMD EPYC).", "r²SCAN single point (4 atoms, 3,150 k-points): 18 s on 4 vCPUs (AMD EPYC).", "Together these used 6.1 vCPU-minutes."]}}